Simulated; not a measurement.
{"formula": "TiNi7Sb2As2", "space_group": "I4/mmm", "property": "Mössbauer parameters", "of": {"nucleus": "121Sb"}, "method": {"name": "r²SCAN", "program": "dft", "known_error": "In our tests its isomer shifts missed 16 measured ones by 0.5 mm/s on average, and its quadrupole couplings missed 83 measured ones of various elements, three of them Sb's, by 10% in the median."}, "notes": ["The parameters are for atoms at rest. Velocities are for the γ ray of 37.13 keV. The coupling is eQVzz, for the ground level's tabulated quadrupole moment Q of −543 mb (Stone, IAEA, INDC(NDS)-0833, 2021).", "The isomer shift is against InSb, from the density at the nucleus by a straight line that is fitted to the measured shifts of 16 sites. In our tests that line put InSb itself at +0.47 mm/s, and not at zero. How well it ranks similar crystals hasn't been tested.", "Spin–orbit coupling is left out, which can move the gradients at and beside Sb. In our tests it moved some heavy elements' by next to nothing, and Bi's in Bi₂Se₃ by over half."], "caution": "Some of these results are doubtful; see the notes after them.", "values": {"sites": {"Sb": {"isomer_shift_mm_per_s": -0.57, "quadrupole_coupling_mm_per_s": -1.57, "Vzz_1e21_V_per_m2": 3.58, "asymmetry": 0, "Vzz_axis": "along c (towards a neighbouring Ni)"}}}, "structure": {"cell": {"a": 3.598, "c": 28.31}, "sites": [["Ti", "2a", 0, 0, 0], ["Ni", "2b", 0, 0, 0.5], ["Ni", "4e", 0, 0, 0.3038], ["Ni", "8g", 0, 0.5, 0.0629], ["Sb", "4e", 0, 0, 0.2123], ["As", "4e", 0, 0, 0.3851]], "relaxed_in": "r²SCAN", "starting_structure": "a calculated one from the Alexandria database"}, "ground_state": {"method": "r²SCAN", "program": "dft", "energy_above_hull_meV_per_atom": 78, "magnetic_order": "none"}, "notes_on_the_results": {"notes": ["At Sb, a coarser mesh of k-points changes the quadrupole coupling by 0.16 mm/s.", "By Löwdin's projections, Sb's valence shell holds 1.76 s and 3.35 p electrons, of which the p orbital along the axis of Vzz holds 1.09 electrons, and the two across it 1.13 each on average. These counts move charge from anions to cations, so they compare only between sites with like neighbours, and to about 0.03 electron. In our tests an imbalance of under 0.2 electron followed the gradient poorly. In a few test crystals an s electron was worth about −19 mm/s of shift, and a p electron +1."]}, "run_times": {"this_property": ["r²SCAN single point with electric field gradients (12 atoms, 1,323 k-points): 34 s on 16 vCPUs (Intel Xeon).", "r²SCAN single point with electric field gradients (12 atoms, 484 k-points): 35 s on 4 vCPUs (Intel Xeon).", "r²SCAN single point (12 atoms, 484 k-points): 66 s on 4 vCPUs (Intel Xeon).", "Together these used 16 vCPU-minutes."]}}